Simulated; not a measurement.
{"formula": "YSc2N3", "space_group": "P-3m1", "property": "phonon spectrum", "method": {"name": "harmonic phonons by finite displacements in r²SCAN", "program": "The DFT code for the forces and phonopy 4.13 for the interpolation, with our own scripts for the force constants and sums", "known_error": "In our tests of r²SCAN on insulators without moments, the highest optical frequency at Γ, without any longitudinal shift, was typically 1.3% from the measured one (91 crystals) and the entropy at 298 K 1.2% (62), with nine in ten within about 6 and 4%, but one soft polar mode was 30% too low."}, "notes": ["The force constants are from frozen waves at 8 distinct wavevectors, on a superlattice that is at least 13 Å across.", "The LO–TO splitting is from Born charges and ε∞ found by perturbation theory with r²SCAN.", "The sums over the modes are given whether or not the crystal survives to each temperature, and leave out anharmonicity and thermal expansion.", "An instability between the calculated wavevectors could be missed, as could a weak one to a uniform strain.", "The Debye temperature is that of a Debye spectrum with the same mean frequency, and can lie far from the usual one, which rests on the sound waves.", "The dispersion's lines are in the reciprocal axes of the conventional cell, and run from Γ up to the wave that doubles the primitive cell. A point with * is interpolated, which is least sure for the lowest branches, and can make a real mode imaginary. At ζ = 0 the longitudinal modes have their shift for that direction."], "caution": "The crystal's structure or ground state is in some doubt; see the notes after the results.", "structure": {"cell": {"a": 3.278, "c": 8.029}, "sites": [["Y", "1a", 0, 0, 0], ["Sc", "2d", "1/3", "2/3", 0.3404], ["N", "1b", 0, 0, 0.5], ["N", "2d", "1/3", "2/3", 0.8198]], "relaxed_in": "r²SCAN", "starting_structure": "a calculated one from the Open Quantum Materials Database"}, "values": {"has_imaginary_modes": false, "highest_frequency_cm-1": 635, "optical_frequencies_at_gamma_cm-1": [149, 149, 174, 174, 246, 255, 255, 331, 374, 389, 389, 393, 393, 624, 634], "frequencies_at_zone_boundary_cm-1": {"A": [90, 90, 110, 110, 166, 184, 184, 208, 312, 312, 323, 323, 416, 418, 418, 618, 628, 630], "L": [158, 164, 200, 212, 232, 276, 290, 293, 370, 380, 394, 416, 417, 436, 441, 526, 537, 616], "M": [164, 171, 190, 213, 226, 233, 291, 322, 355, 360, 387, 394, 414, 417, 466, 523, 588, 589]}, "dispersion_cm-1": {"(ζ, 0, 0)": {"ζ = 0": [0, 0, 0, 149, 149, 174, 174, 246, 255, 331, 374, 389, 389, 393, 393, 612, 624, 634], "ζ = 1/8*": [73, 78, 129, 153, 172, 183, 195, 279, 281, 325, 364, 377, 390, 409, 411, 611, 614, 624], "ζ = 1/4": [124, 129, 167, 200, 203, 223, 244, 304, 331, 349, 358, 366, 405, 422, 424, 572, 595, 625], "ζ = 3/8*": [155, 159, 183, 211, 219, 240, 291, 313, 358, 369, 372, 376, 401, 424, 449, 534, 584, 611], "ζ = 1/2": [164, 171, 190, 213, 226, 233, 291, 322, 355, 360, 387, 394, 414, 417, 466, 523, 588, 589]}, "(ζ, ζ, 0)": {"ζ = 0": [0, 0, 0, 149, 149, 174, 174, 246, 255, 331, 374, 389, 389, 393, 393, 612, 624, 634], "ζ = 1/6*": [125, 158, 191, 202, 217, 228, 263, 307, 338, 354, 372, 392, 419, 421, 424, 568, 573, 619], "ζ = 1/4": [154, 191, 226, 229, 236, 260, 305, 311, 337, 397, 400, 414, 428, 457, 472, 533, 536, 594], "ζ = 1/3*": [158, 210, 210, 247, 270, 270, 308, 308, 343, 406, 416, 416, 462, 462, 481, 547, 548, 548], "ζ = 1/2": [164, 171, 190, 213, 226, 233, 291, 322, 355, 360, 387, 394, 414, 417, 466, 523, 588, 589]}, "(0, 0, ζ)": {"ζ = 0": [0, 0, 0, 149, 149, 174, 174, 255, 255, 315, 374, 389, 389, 393, 393, 615, 625, 634], "ζ = 1/8*": [28, 28, 48, 144, 144, 176, 176, 260, 260, 300, 377, 377, 384, 402, 402, 617, 623, 635], "ζ = 1/4*": [54, 54, 94, 134, 134, 180, 180, 269, 275, 275, 360, 360, 400, 411, 411, 620, 621, 634], "ζ = 3/8*": [77, 77, 120, 120, 138, 183, 183, 233, 294, 294, 340, 340, 412, 416, 416, 619, 624, 632], "ζ = 1/2": [90, 90, 110, 110, 166, 184, 184, 208, 312, 312, 323, 323, 416, 418, 418, 618, 628, 630]}}, "density_of_states": {"bin_width_cm-1": 40, "percent_of_modes": [0, 0, 2, 6, 10, 12, 6, 9, 7, 11, 13, 6, 2, 4, 5, 6]}, "mean_frequency_cm-1": 346, "mean_frequency_by_element_cm-1": {"Y": 207, "Sc": 262, "N": 447}, "debye_temperature_of_the_mean_frequency_K": 663, "widest_gap_cm-1": 0, "zero_point_energy_meV_per_atom": 64.3, "vibrational_free_energy_meV_per_atom": {"50 K": 64, "100 K": 63, "200 K": 57, "298 K": 42, "600 K": -39, "1000 K": -202}, "vibrational_entropy_J_per_K_mol_atoms": {"50 K": 0.4, "100 K": 2.9, "200 K": 10.5, "298 K": 17.5, "600 K": 32.8, "1000 K": 45.0}, "isochoric_heat_capacity_J_per_K_mol_atoms": {"50 K": 1.4, "100 K": 6.6, "200 K": 15.4, "298 K": 19.6, "600 K": 23.4, "1000 K": 24.4}, "isochoric_specific_heat_at_298_K_J_per_g_K": 0.532, "mean_on_site_force_constant_N_per_m": {"Y": 256, "Sc": 205, "N": 174}, "rms_displacement_along_one_axis_at_298_K_Å": {"Y": 0.054, "Sc": 0.061, "N": 0.065}, "rms_displacement_along_one_axis_at_0_K_Å": {"Y": 0.032, "Sc": 0.04, "N": 0.054}, "rms_displacement_by_axis_at_298_K_Å": {"Y": {"c": 0.058, "perpendicular to c": 0.052}, "Sc": {"c": 0.058, "perpendicular to c": 0.062}, "N": {"c": 0.065, "perpendicular to c": 0.065}}}, "ground_state": {"method": "r²SCAN", "program": "dft", "energy_above_hull_meV_per_atom": 54, "magnetic_order": "none"}, "notes_on_the_results": {"notes": ["The optical frequencies at Γ are without the shift of the longitudinal modes, which takes none above the highest.", "The zone's boundary is listed only where a wave doubles the cell. The softest mode there has 78% of its kinetic energy on Y and 14% on Sc, and moves the atoms mostly perpendicular to c. Y moves furthest.", "The spectrum has no gap wider than 6 cm⁻¹.", "The remaining notes are on the crystal's structure and ground state.", "In r²SCAN, a gap as narrow as this crystal's is often half the real one, or less."]}, "run_times": {"this_property": ["r²SCAN single point (6 atoms, 1,152 k-points): 12 s on 4 vCPUs (AMD EPYC).", "r²SCAN single point, 49 runs: from 14 s (6 atoms, 1,152 k-points) to 68 s (24 atoms, 288 k-points) on 16 vCPUs, summing to 33 min.", "r²SCAN DFPT permittivity and Born charges with their ground state (6 atoms, 400 k-points, 1,176-point k-mesh for the density and further k-points of its own for the field's response): 17 s on 16 vCPUs (AMD EPYC).", "phonopy, phonon spectrum and thermal properties from given force constants (6 atoms): 3 s on 4 vCPUs (AMD EPYC).", "phonopy, phonon density of states from given force constants (6 atoms): 2 s on 4 vCPUs (AMD EPYC).", "phonopy, phonon dispersion from given force constants (6 atoms): 2 s on 4 vCPUs (AMD EPYC).", "Together these used 8.8 vCPU-hours."]}}